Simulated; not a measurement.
{"step": "CHCHO* → CHCO* + H*", "face": "Mo(111)", "about": "Part of a network of reactions for the thermal atomic layer deposition of Mo on itself. The slab was cut from the crystal at rev-vdW-DF2's lattice (a = 3.149 Å), and is 9.7 Å thick, with its lowest 50% of atoms held. In rev-vdW-DF2 its surface energy is 8% above that of the lowest face that was tried, (110). In rev-vdW-DF2's tests of this slab with Cl, CO and an adatom, a finer k-mesh than the energies' moved an energy of adsorption by up to 0.03 eV (1.5%), a wider cell (where the site was the same) by 0.010 eV (0.6%), and more held layers by 0.06 eV (3.7%), where the percentages are of those energies' mean size.", "method": "Plane-wave PAW DFT in our DFT code. rev-vdW-DF2 made the structures and vibrations, from starts that learned potentials proposed, and r²SCAN+rVV10, optB88-vdW and RPBE are single points on those structures. optB88-vdW is close kin to rev-vdW-DF2, so their agreement shows little, and RPBE has no dispersion, so it binds large fragments too weakly. A star marks what is adsorbed. Each fragment is alone in its cell on a clean face, where a film that grows is crowded and rough. Energies are electronic, with no zero-point energy unless they say so. The slab is Mo84, with its lowest 42 atoms held, in a cell of 1.20 nm² by 25 Å, with a dipole correction. Its k-mesh is 2×2 shifted for structures and 3×3 shifted for energies, which are extrapolated from a Gaussian smearing of 0.2 eV. Each energy had a search for lower electronic states. rev-vdW-DF2's also tested for a magnet, and the other methods have spin only where it found one. Wavenumbers are with the slab held still, so by the reduced mass the stretch of a bond to one of its atoms is too low, by up to about half where that atom is much the lighter. Reactants and products are each at their lowest found, and apart, from runs that aren't among those timed here. Atoms count as bonded within 1.22 times the sum of their covalent radii plus 0.1 Å, and hollows of different stacking aren't told apart.", "search": "The learned potential PET-MAD began 18 scans and 40 guesses with the bonds half made, and refined the lowest, which it also tried at 24 other places. Another learned potential climbed from 32 copies of the lowest tops. DFT tried 1 of the lowest paths, and a lower one may exist. Moves between sites and conformers are taken to be faster than the step. One calculator jumped between all these structures, which is the likely cause of any warning on its trajectory's energy.", "known_errors": ["Against 15 barriers of small molecules on Ru, Rh, Ir and NiAl, derived from measurements (three are those of functionals that match molecular beams, one of them RPBE), the mean absolute error was 0.41 eV (46% of the mean size) in rev-vdW-DF2, 0.50 (55%) in r²SCAN+rVV10, 0.35 (39%) in optB88-vdW and 0.16 (18%) in RPBE. On average rev-vdW-DF2 put the 7 from the gas 0.56 eV (77%) too low, the 5 splittings on the surface 0.29 eV (31%) too low and the 3 recombinations 0.28 eV (22%) too high. In rev-vdW-DF2, 29 differences between them of over 0.2 eV (0.87 on average) were 58% off, and 86% had the right sign. So rev-vdW-DF2 missed our pass mark (0.2 eV and 25%, with differences under 50% off and 85% right in sign). RPBE met it. Trends between faces are barely tested. No measured case had a halogen, a precursor or a large ligand, or was on Mo or a silicide.", "A random 162 steps were searched again on PET-MAD alone, about three times as hard and from another seed. In rev-vdW-DF2 its top was over 0.1 eV lower (about 14% of a typical barrier) in 24, and that much higher in 11. Only 10 of the lower ones were converged saddles that lead to the products, and those were at most 0.5 eV lower.", "As a test of the program alone, VASP made r²SCAN+rVV10 single points on the same structures for 1099 steps of smaller fragments without spin. Its barriers differed from our DFT code's by a mean 0.004 eV (0.6% of their mean size), and by at most 0.03."], "outcome": "The top is a saddle that was converged on DFT's forces, with a negative curvature along its mode. DFT relaxations from its two sides gave the structures before and after it. Those could stop at 0.05 eV/Å, so either may be a shelf and no true minimum.", "top_above_the_reactants_eV": {"rev-vdW-DF2": 0.45, "r²SCAN+rVV10": 0.41, "optB88-vdW": 0.7, "RPBE": 0.77, "range": "0.36 eV, 62% of their mean size (0.29 eV without RPBE)"}, "reaction_energy_eV": {"rev-vdW-DF2": -0.5, "r²SCAN+rVV10": -0.61, "optB88-vdW": -0.28, "RPBE": -0.21, "range": "0.40 eV, 100% of their mean size (0.33 eV without RPBE)", "signs": "agree"}, "rates": {"about": "By transition-state theory, at kT/h over the highest in free energy of the top and the two sides, with no tunnelling, diffusion or count of equivalent paths. Where two fragments meet, a constant is per site, and is to be multiplied by both coverages. The adsorbate's atoms vibrate harmonically on a rigid slab, with imaginary modes and those under 50 cm⁻¹ raised to that, which understates the entropy of what is loosely bound.", "°C": [200, 300, 400], "forward": {"rev-vdW-DF2_zero_point_change_to_the_top_eV": -0.19, "rev-vdW-DF2_prefactor_over_the_top_at_300_°C_per_s": "1.8e+12", "log10_rate_constant_per_s": {"rev-vdW-DF2": [9.4, 10.0, 10.4], "r²SCAN+rVV10": [9.9, 10.4, 10.7], "optB88-vdW": [6.8, 7.8, 8.5], "RPBE": [6.1, 7.2, 8.0], "range": [3.8, 3.2, 2.7], "range_without_RPBE": [3.1, 2.6, 2.2]}}, "backward": {"rev-vdW-DF2_zero_point_change_to_the_top_eV": -0.01, "rev-vdW-DF2_prefactor_over_the_top_at_300_°C_per_s": "6.3e+12", "log10_rate_constant_per_s": {"rev-vdW-DF2": [2.8, 4.5, 5.8], "r²SCAN+rVV10": [2.1, 4.0, 5.3], "optB88-vdW": [2.4, 4.2, 5.5], "RPBE": [2.5, 4.3, 5.6], "range": [0.7, 0.5, 0.5], "range_without_RPBE": [0.7, 0.5, 0.5]}}}, "in_rev-vdW-DF2": {"apart": {"CHCHO*": "C to 3 Mo; O to 1 Mo", "CHCO*": "C to 4 Mo (×2); O to 1 Mo", "H*": "H to 2 Mo"}, "along_the_path": {"before": {"eV_against_the_top_on_the_structures_mesh": -0.05, "parting_C3–H4_Å": 1.22, "bonded": "C to 4 Mo (×2); H to 2 Mo; O to 1 Mo"}, "top": {"eV_against_the_top_on_the_structures_mesh": 0.0, "parting_C3–H4_Å": 1.46, "bonded": "C to 4 Mo (×2); H to 2 Mo; O to 1 Mo"}, "after": {"eV_against_the_top_on_the_structures_mesh": -0.85, "parting_C3–H4_Å": 2.89, "bonded": "C to 4 Mo (×2); H to 3 Mo; O to 1 Mo"}}, "at_the_top": {"bonds_to_the_slab_Å": {"C1–Mo(s)": [2.23, 2.29, 2.29, 2.44], "C3–Mo(s)": [2.32, 2.38, 2.38, 2.42], "H4–Mo(s)": [1.97, 1.97], "O5–Mo(s)": [2.03]}, "own_bonds_Å": {"C1–H2": 1.13, "C1–C3": 1.48, "C3–O5": 1.35}, "bader_charge_e": -1.73, "bader_charges_e": {"C1": -0.71, "H2": 0.01, "C3": 0.19, "H4": -0.18, "O5": -1.05}, "work_function_eV": {"clean": 4.27, "with_it": 4.39}, "d_band_centre_of_the_bonded_atoms_when_clean_eV": -0.16, "largest_move_of_a_slab_atom_Å": 0.1, "wavenumbers_cm-1": "668i 192 273 324 353 407 516 601 686 870 1026 1038 1121 1288 2662", "structure_Å": "C1 0.00 0.00 0.70; H2 0.58 -0.31 1.62; C3 -1.34 -0.61 0.78; H4 -2.42 0.34 1.04; O5 -1.61 -1.59 1.67; Mo(s) -0.55 -0.78 -1.39; Mo(s) 1.18 1.29 -0.68; Mo(s) -1.38 1.70 0.04; Mo(s) 1.98 -1.26 0.02; Mo(s) -3.17 -0.22 -0.70; Mo(s) -2.20 -2.72 0.08"}}, "run_times": ["a search for a fragment's poses with the learned potential PET-MAD (89 atoms): 361 s on 16 vCPUs (AMD EPYC).", "a search for a step's saddles with the learned potential PET-MAD (89 atoms): 544 s on 16 vCPUs (Intel Xeon).", "rev-vdW-DF2 search for a saddle and its ends in our DFT code, with the learned potential PET-MAD choosing the steps (89 atoms): 1,460 s on 16 vCPUs (Intel Xeon).", "rev-vdW-DF2 relaxation of a slab in our DFT code (84 atoms): 71 s on 16 vCPUs (Intel Xeon).", "rev-vdW-DF2 single point on a slab in our DFT code, with a search for lower electronic states, 3 runs (84 to 89 atoms): 55 to 929 s each on 16 vCPUs (AMD EPYC, Intel Xeon).", "r²SCAN+rVV10 single point on a slab in our DFT code, with a search for lower electronic states, 2 runs (84 to 89 atoms): 183 to 364 s each on 16 vCPUs (AMD EPYC, Intel Xeon).", "optB88-vdW single point on a slab in our DFT code, with a search for lower electronic states, 2 runs (84 to 89 atoms): 81 to 166 s each on 16 vCPUs (Intel Xeon).", "RPBE single point on a slab in our DFT code, with a search for lower electronic states, 2 runs (84 to 89 atoms): 61 to 168 s each on 16 vCPUs (AMD EPYC, Intel Xeon).", "searches for saddles and their ends with a learned potential, and not DFT (89 atoms): 18 s on one shared H100.", "rev-vdW-DF2 force constants of an adsorbate by finite differences in our DFT code (89 atoms): 746 s on 16 vCPUs (Intel Xeon)."]}